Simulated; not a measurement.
{"reaction": "As(OMe)3 + NH3 → As(NH2)(OMe)2 + MeOH", "what": "Exchange of OMe in trimethoxyarsine with NH3, in the gas", "ligands": {"OMe": "methoxo", "NH2": "amido"}, "about": "Each species is calculated as one uncharged molecule in vacuum, in its lowest form found, whatever its form in a real solid, liquid or vapour. Molecules are chosen to fill series, and some have never been made.", "series": ["Exchange of OMe in M(OMe)3 with NH3, in the gas", "Exchange of X in AsX3 with NH3, in the gas"], "method": {"program": "The DFT code, in Gaussian basis sets, with all electrons and scalar relativity (X2C).", "structures": "Shapes, conformers and spins were searched with the learned potential OrbMol-v2. The lowest few of each spin were then relaxed in PBE0-D3(BJ), which also gave the harmonic vibrations. That used x2c-TZVPPall on C and H, and the energies' basis on other atoms.", "energies": "Single points on those structures, each with a search for lower electronic states, in x2c-TZVPPall (quadruple zeta from K on) with added diffuse functions, and with no counterpoise correction. Open shells are unrestricted, and so is a singlet where that lowers it. Each species has the spin that is lowest in ωB97M-V, which is the main method. ωB97M(2) is a double hybrid.", "CCSD(T)": "On restricted Hartree–Fock orbitals, in x2c-TZVPPall, plus MP2's change on going to x2c-QZVPPall with added diffuse functions. Hf to Hg instead have cc-pwCVTZ-PP and cc-pwCVQZ-PP, with core potentials. The valence is correlated, with any shells just under it, and the rest is frozen. It isn't extrapolated to a complete basis.", "thermal_terms": "An ideal gas at 1 bar, of rigid rotors with PBE0-D3(BJ)'s unscaled harmonic vibrations. The entropy of modes under about 100 cm⁻¹ is damped by Grimme's formula. Only one conformer counts, so entropies and free energies of floppy molecules are rough. All the methods share these terms, and the spin–orbit shift.", "charges_and_bond_orders": "Intrinsic charges and spin populations come from the DFT code's own form of intrinsic atomic orbitals, and bond orders are Wiberg–Mayer indices in similar orbitals.", "spin_orbit_coupling": "Only degenerate radicals' first-order lowering is counted, from their PBE0 orbitals, or for a free atom from the DFT code's built-in PBE atom."}, "check_against_measurements": "This reaction counts as unchecked, as the check had too few cases like it. On 30 measured exchange enthalpies (nearly all the mean, per ligand, of replacing all of a centre's halides, methyls or hydrides with HF or water), ωB97M-V is off by a mean of 5 kJ/mol (11%), and passes the marks that were set beforehand.", "check_of_the_search": "Of 139 random reactions that were searched again, with 2.5 times the effort and other random starts, 0 of 263 species and 2 of 32 saddles came out over 4 kJ/mol lower. The largest fall in a barrier was 41 kJ/mol (13%). The reaction enthalpies moved by a mean of 0.1 kJ/mol (0.04%). That leaves out 1 whose repeat hadn't ended.", "products_less_reactants": {"enthalpy_at_298_K_kJ_per_mol": {"ωB97M-V": 25.3, "PBE0-D3(BJ)": 22.2, "r²SCAN-D4": 28.1, "ωB97M(2)": 27.5, "CCSD(T)": 25.8}, "agreement": "The 5 values agree on its sign. They span 6 kJ/mol, or 24% of ωB97M-V's.", "its_parts_kJ_per_mol": {"ωB97M-V electronic energy": 25.4, "spin–orbit shift": 0.0, "PBE0-D3(BJ) zero-point energy": 2.6, "heating to 298 K": -2.7}, "PBE0-D3(BJ)_entropy_at_298_K_J_per_mol_K": 13, "ωB97M-V_Gibbs_energy_at_1_bar_kJ_per_mol": {"298 K": 21, "500 K": 17, "700 K": 12}, "D3(BJ)_dispersion's_part_of_PBE0's_value_kJ_per_mol": 0.9}, "barrier": {"path": "One step, in the reactant's spin, in which one molecule of the co-reactant binds to the centre, and passes a hydrogen to the leaving ligand's donor atom. No other mechanism was searched, and one may be faster. Any complex of the two reactants isn't calculated here. Where a Lewis acid meets a base such as NH3 or H2O, the barrier from their complex can be higher by 100 kJ/mol or more.", "search": "It's the lowest found in 32 tries with the learned potential OrbMol-v2, refined in PBE0-D3(BJ). Only the potential's own saddle, which lies close by, was followed downhill to both sides.", "check_against_measurements": "This kind of step is unchecked, as the check had no such case. A check on 9 measured activation energies (of β-hydride elimination from alkyls of B, Al and Ga, and of the decay of SiH4, Si2H6 and GeH4) missed its marks, as only 5 gave a saddle in PBE0. With ωB97M-V added for such saddles, 9 of the same cases give one, and ωB97M-V is off by a mean of 10 kJ/mol (6.3%), and most on Si2H6, whose saddle lies under its products. Its changes between like molecules are 83% off, and too few are clear for a verdict.", "from_the_separate_reactants_to_the_saddle_without_tunnelling": {"enthalpy_at_298_K_kJ_per_mol": {"ωB97M-V": 129.0, "PBE0-D3(BJ)": 114.7, "r²SCAN-D4": 109.3, "ωB97M(2)": 132.5, "CCSD(T)": 133.2}, "agreement": "The 5 values agree on its sign. They span 24 kJ/mol, or 19% of ωB97M-V's.", "its_parts_kJ_per_mol": {"ωB97M-V electronic energy": 134.4, "spin–orbit shift": 0.0, "PBE0-D3(BJ) zero-point energy": 0.6, "heating to 298 K": -6.0}, "PBE0-D3(BJ)_entropy_at_298_K_J_per_mol_K": -167, "ωB97M-V_Gibbs_energy_at_1_bar_kJ_per_mol": {"298 K": 179, "500 K": 212, "700 K": 243}, "D3(BJ)_dispersion's_part_of_PBE0's_value_kJ_per_mol": -10.8}, "saddle_in_PBE0-D3(BJ)": {"imaginary_wavenumber_cm⁻¹": 464, "breaking": [{"bond": "N–H", "length_Å": 1.411, "order": 0.34}, {"bond": "As–O", "length_Å": 2.157, "order": 0.37}], "forming": [{"bond": "O–H", "length_Å": 1.089, "order": 0.51}, {"bond": "As–N", "length_Å": 2.072, "order": 0.61}], "moving_hydrogen's_intrinsic_charge_e": 0.36, "centre's_intrinsic_charge_e": 1.17, "atoms_Å": "As 0.000 0.000 0.000; C -2.733 -0.228 -0.608; O -1.737 0.236 0.285; H -3.674 -0.209 -0.055; H -2.540 -1.246 -0.951; H -2.811 0.417 -1.483; C 0.784 -0.441 -2.581; O -0.344 -0.108 -1.819; H 1.521 -1.023 -2.006; H 1.296 0.451 -2.960; H 0.470 -1.050 -3.432; C 0.273 2.756 -1.412; O 0.938 1.866 -0.539; H -0.058 2.211 -2.296; H 0.960 3.552 -1.707; H -0.605 3.198 -0.932; N 0.147 1.311 1.598; H 0.702 2.022 0.514; H -0.767 1.517 1.979; H 0.744 0.955 2.334"}}, "rates": {"method": "Transition-state theory for this one path, with no tunnelling or recrossing, for a free precursor molecule in 100 Pa of the co-reactant. It's capped where the step or its reverse would outrun the collisions of hard spheres 5 Å across. Where the two bind by over about 90 kJ/mol, most of the precursor can be held as their complex, and reacts more slowly than this. It's the forward rate alone, in the high-pressure limit, so a small molecule at a reactor's pressure can be far slower, and a surface far faster. The rates aren't checked against measurements, and an error of 10 kJ/mol changes one 8-fold at 300 °C. The methods share their entropies, whose error can be tenfold too, and isn't in the spread.", "200 °C": {"log10_of_the_rate_per_s": {"ωB97M-V": -12.9, "PBE0-D3(BJ)": -11.3, "r²SCAN-D4": -10.7, "ωB97M(2)": -13.3, "CCSD(T)": -13.4}, "spread_across_methods_in_powers_of_ten": 2.6, "in_ωB97M-V": {"set_by": "the saddle", "ΔH_kJ_per_mol": 129, "log10_of_the_prefactor_of_exp(−ΔH/RT)_per_s": 1.4}}, "300 °C": {"log10_of_the_rate_per_s": {"ωB97M-V": -10.3, "PBE0-D3(BJ)": -9.0, "r²SCAN-D4": -8.5, "ωB97M(2)": -10.6, "CCSD(T)": -10.7}, "spread_across_methods_in_powers_of_ten": 2.2, "in_ωB97M-V": {"set_by": "the saddle", "ΔH_kJ_per_mol": 130, "log10_of_the_prefactor_of_exp(−ΔH/RT)_per_s": 1.6}}, "400 °C": {"log10_of_the_rate_per_s": {"ωB97M-V": -8.4, "PBE0-D3(BJ)": -7.3, "r²SCAN-D4": -6.9, "ωB97M(2)": -8.7, "CCSD(T)": -8.7}, "spread_across_methods_in_powers_of_ten": 1.9, "in_ωB97M-V": {"set_by": "the saddle", "ΔH_kJ_per_mol": 131, "log10_of_the_prefactor_of_exp(−ΔH/RT)_per_s": 1.7}}}, "species": [{"species": "As(OMe)3", "name": "trimethoxyarsine", "formula": "C3H9AsO3", "spin": "singlet", "starts_relaxed": {"by the learned potential": 32, "by DFT, until clearly higher": 3}, "in_PBE0-D3(BJ)": {"bonds_to_the_centre": [{"ligand": "OMe", "count": 1, "distances_Å": {"As–O": 1.771}, "bond_order": 0.81, "relaxed_force_constant_N_per_m": 361, "ligand's_intrinsic_charge_e": -0.42}, {"ligand": "OMe", "count": 1, "distances_Å": {"As–O": 1.79}, "bond_order": 0.78, "relaxed_force_constant_N_per_m": 328, "ligand's_intrinsic_charge_e": -0.43}, {"ligand": "OMe", "count": 1, "distances_Å": {"As–O": 1.757}, "bond_order": 0.86, "relaxed_force_constant_N_per_m": 369, "ligand's_intrinsic_charge_e": -0.4}], "angles_degrees": {"O–As–O": [94, 96, 101]}, "centre's_charge_e": {"intrinsic": 1.25, "Bader": 1.81}, "dipole_moment_D": 1.46, "highest_filled_level_eV": -7.52, "orbital_gap_eV": 7.32, "zero_point_energy_kJ_per_mol": 331.8, "entropy_at_298_K_J_per_mol_K": 431, "strongest_harmonic_infrared_bands_[cm⁻¹,km/mol]": [[603, 129], [624, 110], [1074, 237], [1089, 273], [3007, 138]], "atoms_Å": "As 0.000 0.000 0.000; C -2.627 -0.597 -0.396; O -1.707 0.448 -0.148; H -3.627 -0.195 -0.232; H -2.484 -1.445 0.284; H -2.549 -0.955 -1.425; C 1.376 -1.073 -2.099; O 0.147 -0.493 -1.715; H 1.810 -1.696 -1.307; H 2.108 -0.306 -2.371; H 1.194 -1.708 -2.967; C 0.159 2.559 -1.026; O 0.636 1.637 -0.057; H 0.124 2.108 -2.021; H 0.855 3.398 -1.035; H -0.838 2.916 -0.765"}}, {"species": "NH3", "name": "ammonia", "formula": "H3N", "smiles": "N", "spin": "singlet"}, {"species": "As(NH2)(OMe)2", "name": "aminodimethoxyarsine", "formula": "C2H8AsNO2", "spin": "singlet", "starts_relaxed": {"by the learned potential": 32, "by DFT, until clearly higher": 1}, "in_PBE0-D3(BJ)": {"bonds_to_the_centre": [{"ligand": "NH2", "count": 1, "distances_Å": {"As–N": 1.825}, "bond_order": 0.96, "relaxed_force_constant_N_per_m": 298, "ligand's_intrinsic_charge_e": -0.29}, {"ligand": "OMe", "count": 1, "distances_Å": {"As–O": 1.796}, "bond_order": 0.77, "relaxed_force_constant_N_per_m": 324, "ligand's_intrinsic_charge_e": -0.43}, {"ligand": "OMe", "count": 1, "distances_Å": {"As–O": 1.777}, "bond_order": 0.81, "relaxed_force_constant_N_per_m": 334, "ligand's_intrinsic_charge_e": -0.42}], "angles_degrees": {"N–As–O": [92, 101], "O–As–O": [99]}, "centre's_charge_e": {"intrinsic": 1.15, "Bader": 1.7}, "dipole_moment_D": 1.26, "highest_filled_level_eV": -7.34, "orbital_gap_eV": 7.08, "zero_point_energy_kJ_per_mol": 289.8, "entropy_at_298_K_J_per_mol_K": 398, "strongest_harmonic_infrared_bands_[cm⁻¹,km/mol]": [[544, 111], [597, 156], [1085, 191], [1106, 162], [3009, 68]], "atoms_Å": "As 0.000 0.000 0.000; N 1.448 -0.701 -0.863; H 1.359 -1.697 -1.022; H 2.315 -0.504 -0.386; C -2.094 -1.625 0.656; O -0.753 -1.616 0.215; H -2.376 -2.664 0.831; H -2.769 -1.197 -0.092; H -2.221 -1.071 1.594; C -1.041 -0.202 -2.561; O -0.972 0.565 -1.376; H -1.459 -1.196 -2.374; H -1.694 0.330 -3.254; H -0.053 -0.315 -3.016"}}, {"species": "MeOH", "name": "methanol", "formula": "CH4O", "smiles": "CO", "spin": "singlet"}], "run_times": ["search over shapes, conformers and spins, with the learned potential OrbMol-v2, 4 runs (4 to 16 atoms): 11 to 80 s each on 4 vCPUs (AMD EPYC).", "PBE0-D3(BJ) relaxations and vibrations, in the DFT code, 2 runs (14 to 16 atoms): 133 to 210 s each on 8 vCPUs (AMD EPYC).", "single points in four functionals, with PBE0's charges and bond orders, in the DFT code, 3 runs (14 to 20 atoms): 74 to 111 s each on 8 vCPUs (AMD EPYC).", "PBE0-D3(BJ) relaxations and vibrations, in the DFT code, 2 runs (4 to 6 atoms): 7 to 16 s each on 4 vCPUs (AMD EPYC).", "single points in four functionals, with PBE0's charges and bond orders, in the DFT code, 2 runs (4 to 6 atoms): 15 to 20 s each on 4 vCPUs (AMD EPYC).", "CCSD(T) in a triple-zeta basis, and MP2 in a quadruple-zeta one, in the DFT code, 3 runs (14 to 20 atoms): 113 to 697 s each on 16 vCPUs (AMD EPYC).", "CCSD(T) in a triple-zeta basis, and MP2 in a quadruple-zeta one, in the DFT code, 2 runs (4 to 6 atoms): 3 to 5 s each on 4 vCPUs (AMD EPYC).", "search for the saddle point, with the learned potential OrbMol-v2 (20 atoms): 533 s on 4 vCPUs (AMD EPYC).", "PBE0-D3(BJ) saddle search and vibrations, in the DFT code (20 atoms): 141 s on 8 vCPUs (AMD EPYC)."]}